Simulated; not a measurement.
{"formula": "Cr", "space_group": "Pm-3n", "property": "surface energy and work function", "of": {"face": "(1 1 1)", "terminations": ["3 Cr, with Cr at 0.65 Å beneath it as cut", "Cr, with 3 Cr at 0.65 Å beneath it as cut"]}, "method": {"name": "r²SCAN on a slab", "program": "dft", "known_error": "In our r²SCAN tests, work functions were 0.2 eV too low on average and up to 0.7 (37 faces of 16 crystals), and five elements' mean surface energies within 21% of measurement; compounds' are untested."}, "notes": ["The slab has no spin, so any moment that Cr would take up at the face is left out.", "The surface stress is rough: in our test on one face of a metal, it went from 0.8 to 1.9 N/m with the mesh and the thickness.", "The cut breaks 76.7 Cr–Cr (2.25 to 2.76 Å) bonds per nm², for the two new faces together.", "The slab's two sides differ, so its energy and stress are their means, and any pair of numbers is in the order of the terminations.", "The slab is bare and stoichiometric. A learned potential (PET-OMat) chose its cut and starting positions, from which r²SCAN relaxed it, with its middle held. A reconstruction may have been missed, and no other thickness was tried.", "The remaining notes are on the crystal's structure and ground state.", "A real form can lie above another if it is made at high pressure or temperature. DFT can also misrank two forms, as r²SCAN puts rutile above anatase, and hcp Co above bcc."], "caution": "The crystal's structure or ground state is in some doubt; see the notes after the results.", "values": {"mean_surface_energy_J_per_m2": 3.93, "work_function_eV": [4.16, 4.06], "mean_tensile_surface_stress_averaged_over_directions_N_per_m": 3.3, "outer_atoms_move_out_from_slab_middle_A": [{"Cr": -0.19}, {"Cr": -0.28}]}, "measured": ["Measured on Cr (bcc, Im-3m): mean surface energy 2.2 J/m².", "Measured on Cr (Im-3m): mean surface energy 2.3 J/m² (solid at melting point).", "Measured on Cr (phase not stated): work function 4.5 eV (clean surface in vacuum).", "Measured on Cr (Im-3m): work function 4.38 eV (photoelectric).", "Measured on Cr (Im-3m): work function 4.51 eV (mean of literature values).", "Measured on Cr (Im-3m): work function 4.5 eV (in vacuum).", "Measured on Cr (Im-3m): work function 4.38 eV (mean of literature values, contact potential).", "Measured on Cr (Im-3m): work function 4.5 eV (approximate)."], "structure": {"cell": {"a": 4.509}, "sites": [["Cr", "2a", 0, 0, 0], ["Cr", "6c", 0.25, 0, 0.5]], "relaxed_in": "r²SCAN", "starting_structure": "a calculated one from the Materials Project", "slab": {"atoms": 32, "thickness_A": 10.4, "surface_cell": {"a": 6.38, "b": 6.38, "gamma": 60.0}}}, "ground_state": {"method": "r²SCAN", "program": "dft", "energy_above_hull_meV_per_atom": 355, "magnetic_order": "none"}, "notes_on_the_results": {"notes": ["Another cut of this face gives 3.93 J/m².", "The remaining notes are on the crystal's structure and ground state.", "Another structure of this formula, a measured one (COD 5000220) in space group Im-3m, lies 355 meV per atom below the crystal."]}, "run_times": {"this_property": ["The learned potential PET-OMat, first guess at the structure, which DFT may not use (8 atoms): 8 s on 4 vCPUs (AMD EPYC).", "The learned potential PET-OMat, screening and relaxations of candidate slabs, 3 runs (at most 112 atoms): from 57 s (1 face) to 2.4 min (8 faces) on 16 vCPUs (AMD EPYC), summing to 4.3 min.", "r²SCAN relaxation in a fixed cell (24 atoms, 64 k-points, cell with vacuum, 5 steps): 71 s on 4 vCPUs (Intel Xeon 6975P-C).", "r²SCAN relaxation in a fixed cell, 3 runs (cell with vacuum): from 38 s (48 atoms, 36 k-points, 6 steps) to 11 min (64 atoms, 24 k-points, 13 steps) on 16 vCPUs, summing to 16 min.", "r²SCAN single point, 4 runs: from 12 s (8 atoms, 2,160 k-points) to 1.8 min (16 atoms, 1,125 k-points) on 4 vCPUs, summing to 4.4 min.", "r²SCAN single point, 4 runs: from 8 s (16 atoms, 1,215 k-points) to 73 s (64 atoms, 60 k-points, cell with vacuum) on 16 vCPUs, summing to 2.5 min.", "r²SCAN single point (64 atoms, 45 k-points, cell with vacuum): 6 s on one H100 GPU.", "r²SCAN relaxation in a fixed cell, 3 runs (cell with vacuum): from 55 s (32 atoms, 48 k-points, 11 steps) to 2.6 min (64 atoms, 25 k-points, 13 steps) on 16 vCPUs (AMD EPYC), summing to 4.5 min.", "r²SCAN single point, 4 runs: from 22 s (32 atoms, 81 k-points, cell with vacuum) to 98 s (64 atoms, 49 k-points, cell with vacuum) on 16 vCPUs (AMD EPYC), summing to 3.2 min.", "r²SCAN single point (8 atoms, 2,025 k-points): 48 s on 4 vCPUs (AMD EPYC).", "Together these used 8.6 vCPU-hours and 6 s of an H100.", "These runs were for 7 cuts of its faces together."]}}